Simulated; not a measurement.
{"series": "desorption of a group V dimer, as the strain changes (reaction: 2 As (top layer) → As₂(g) + a dimer vacancy; crystal: GaAs; face: (001)-c(4×4)β; cover of the other sites: none; at the two atoms of one dimer (bare As and bare As))", "what_changes": "the strain", "about": "These values are gathered from the members' own records, and the series may have further members that aren't given here. A pair of members is compared in the methods that have both. The methods disagree on it if two put it in opposite orders, each by more than any stated margin, and it's otherwise too close to tell if one is within that margin. Signs are counted likewise. A percentage is null where the mean size is within the margin. Agreement between methods doesn't show that they're right.", "quantities": [{"quantity": "the largest rise on the whole way from the reactants to the products, any desorption included, in eV", "methods_and_checks": ["Plane-wave PAW DFT on slabs in the DFT code, with no zero-point terms. A learned potential proposed the structures, r²SCAN+rVV10 converged them, and any other method is a single point on those. This sort of step hasn't been checked against measurements. Where 17 of our saddles' energies from the gas were set against experiments, mostly for small molecules on silicon and metals, r²SCAN+rVV10 was off by 0.38 eV on average (70% of their mean size), and too low in 16. On the same structures the error was 0.30 eV (55%) in rev-vdW-DF2, 0.28 eV (51%) in RPBE. RPBE has no dispersion term, so can put a state that dispersion binds, as it does a large adsorbed molecule, far too high. The methods' agreement is therefore also counted without it."], "members": [{"member": "strained by −3.0% in its plane", "note": "No path was found."}, {"member": "none", "note": "No saddle was found. Its own record lists a doubt.", "r²SCAN+rVV10": 4.65, "HSE06-D3(BJ)": 5.25, "rev-vdW-DF2": 4.27, "RPBE": 3.61}, {"member": "strained by +3.0% in its plane", "note": "No saddle was found. Its own record lists a doubt.", "r²SCAN+rVV10": 4.38, "HSE06-D3(BJ)": 4.95, "rev-vdW-DF2": 4.07, "RPBE": 3.4}], "agreement": {"margin": 0.03, "all methods but RPBE": {"on_each_member's_sign": {"agree": 2, "disagree": 0}, "on_each_pair's_order": {"agree": 1, "disagree": 0}}, "all methods": {"on_each_member's_sign": {"agree": 2, "disagree": 0}, "on_each_pair's_order": {"agree": 1, "disagree": 0}}, "HSE06-D3(BJ) against r²SCAN+rVV10": {"on_each_member's_sign": {"agree": 2, "disagree": 0}, "on_each_pair's_order": {"agree": 1, "disagree": 0}, "mean_difference": 0.585, "mean_absolute_difference_as_percent_of_the_mean_size": 13.0, "mean_absolute_difference_in_changes_between_members_as_percent_of_their_mean_size": 11.1}, "rev-vdW-DF2 against r²SCAN+rVV10": {"on_each_member's_sign": {"agree": 2, "disagree": 0}, "on_each_pair's_order": {"agree": 1, "disagree": 0}, "mean_difference": -0.345, "mean_absolute_difference_as_percent_of_the_mean_size": 7.6, "mean_absolute_difference_in_changes_between_members_as_percent_of_their_mean_size": 25.9}, "RPBE against r²SCAN+rVV10": {"on_each_member's_sign": {"agree": 2, "disagree": 0}, "on_each_pair's_order": {"agree": 1, "disagree": 0}, "mean_difference": -1.01, "mean_absolute_difference_as_percent_of_the_mean_size": 22.4, "mean_absolute_difference_in_changes_between_members_as_percent_of_their_mean_size": 22.2}}}, {"quantity": "the reaction energy, in eV", "methods_and_checks": ["Plane-wave PAW DFT on slabs in the DFT code, with no zero-point terms. A learned potential proposed the structures, r²SCAN+rVV10 converged them, and any other method is a single point on those. This sort of step hasn't been checked against measurements. Where 17 of our saddles' energies from the gas were set against experiments, mostly for small molecules on silicon and metals, r²SCAN+rVV10 was off by 0.38 eV on average (70% of their mean size), and too low in 16. On the same structures the error was 0.30 eV (55%) in rev-vdW-DF2, 0.28 eV (51%) in RPBE. RPBE has no dispersion term, so can put a state that dispersion binds, as it does a large adsorbed molecule, far too high. The methods' agreement is therefore also counted without it."], "members": [{"member": "strained by −3.0% in its plane", "note": "Its own record lists a doubt.", "r²SCAN+rVV10": 4.9, "HSE06-D3(BJ)": 5.52, "rev-vdW-DF2": 4.45, "RPBE": 3.78}, {"member": "none", "note": "Its own record lists a doubt.", "r²SCAN+rVV10": 4.65, "HSE06-D3(BJ)": 5.25, "rev-vdW-DF2": 4.27, "RPBE": 3.61}, {"member": "strained by +3.0% in its plane", "note": "Its own record lists a doubt.", "r²SCAN+rVV10": 4.38, "HSE06-D3(BJ)": 4.95, "rev-vdW-DF2": 4.07, "RPBE": 3.4}], "agreement": {"margin": 0.03, "all methods but RPBE": {"on_each_member's_sign": {"agree": 3, "disagree": 0}, "on_each_pair's_order": {"agree": 3, "disagree": 0}}, "all methods": {"on_each_member's_sign": {"agree": 3, "disagree": 0}, "on_each_pair's_order": {"agree": 3, "disagree": 0}}, "HSE06-D3(BJ) against r²SCAN+rVV10": {"on_each_member's_sign": {"agree": 3, "disagree": 0}, "on_each_pair's_order": {"agree": 3, "disagree": 0}, "mean_difference": 0.597, "mean_absolute_difference_as_percent_of_the_mean_size": 12.8, "mean_absolute_difference_in_changes_between_members_as_percent_of_their_mean_size": 9.6}, "rev-vdW-DF2 against r²SCAN+rVV10": {"on_each_member's_sign": {"agree": 3, "disagree": 0}, "on_each_pair's_order": {"agree": 3, "disagree": 0}, "mean_difference": -0.38, "mean_absolute_difference_as_percent_of_the_mean_size": 8.2, "mean_absolute_difference_in_changes_between_members_as_percent_of_their_mean_size": 26.9}, "RPBE against r²SCAN+rVV10": {"on_each_member's_sign": {"agree": 3, "disagree": 0}, "on_each_pair's_order": {"agree": 3, "disagree": 0}, "mean_difference": -1.05, "mean_absolute_difference_as_percent_of_the_mean_size": 22.5, "mean_absolute_difference_in_changes_between_members_as_percent_of_their_mean_size": 26.9}}}]}